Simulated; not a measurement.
{"formula": "K6I2Br3", "space_group": "C2/m", "property": "magnetic ground state among collinear orders", "method": {"name": "r²SCAN+rVV10", "program": "dft", "known_error": "On insulators without a U in our tests, it told rightly whether a magnet has a net moment or is an antiferromagnet in 124 of 135, missed measured ordered moments by 0.4 μB on average, and gave an order to 9 of 22 that really have none. Its competing phases and elements may have used any of our builds. Put on one zero, their energies agreed within 0.13 meV per atom in nine of ten, but about one magnetic run in fifty ended in another state."}, "notes": ["The moments are spins alone, and a site's is that within a sphere whose radius is about 0.4 of its atom's shortest bond.", "A label such as K1 counts that element's sites, in the structure's order.", "The values leave out spin–orbit coupling."], "caution": "Some of these results are doubtful; see the notes after them.", "values": {"magnetic_order": "antiferromagnetic", "kind_of_order_is_decided_in_this_method": true, "net_moment_μB_per_formula_unit": 0.0, "site_moments_μB": {"K1": [0.01, -0.01], "K2": [0.01, -0.01], "Br1": [0.01, -0.01]}, "list_of_orders": [{"order": "the ground state's order (spins opposed in all of the K1–K1 pairs at 4.50 Å, 1/6 of the K2–K2 pairs at 4.64 Å, half at 6.56 Å, half of the K1–K2 pairs at 6.64 Å and half at 6.93 Å)", "energy_meV_per_magnetic_atom": -2.4}, {"order": "spins opposed in half of the Br2–K2 pairs at 3.34 Å, none of the K1–K1 pairs at 4.50 Å, half of the K2–K2 pairs at 4.64 Å, half at 6.56 Å, half of the K1–K2 pairs at 6.64 Å and half at 6.93 Å", "energy_meV_per_magnetic_atom": -2.2}, {"order": "spins opposed in none of the K1–K1 pairs at 4.50 Å, 1/3 of the K2–K2 pairs at 4.64 Å, none at 6.56 Å, all of the K1–K2 pairs at 6.64 Å and all at 6.93 Å", "energy_meV_per_magnetic_atom": -1.8}, {"order": "parallel spins", "energy_meV_per_magnetic_atom": 0}]}, "structure": {"cell": {"a": 8.246, "b": 14.276, "c": 8.271, "beta": 109.46}, "sites": [["K", "4i", 0.264, 0, 0.2645], ["K", "8j", 0.2501, 0.1622, 0.7365], ["I", "4g", 0, 0.1663, 0], ["Br", "2c", 0, 0, 0.5], ["Br", "4h", 0, 0.3302, 0.5]], "relaxed_in": "r²SCAN+rVV10", "starting_structure": "a calculated one from the Alexandria database"}, "ground_state": {"method": "r²SCAN+rVV10", "program": "dft", "energy_above_hull_meV_per_atom": 43}, "notes_on_the_results": {"notes": ["By their coarse meshes of k-points, the list's energies can be several meV off.", "Spins are opposed in all of the K1–K1 pairs at 4.50 Å and in all of the K1–K2 pairs at 4.57 Å. Each spin is spread over several atoms or lies between them. The spin density's absolute value adds up to 0.93 μB per formula unit, and the moments within atomic spheres, without their signs, to 0.10. The state that counts as parallel spins has a net moment of 1.00 μB per formula unit.", "This is the lowest state found from 17 collinear starts. The list's distances and energies, per K, are from rougher runs with fewer k-points, on the structure relaxed from parallel spins. With the full k-points, and relaxed only where that promised a gain, this state lies 2.4 meV per K below parallel spins. Relaxing this order promised next to no gain, so its structure is the one to which the parallel start relaxed. Most of the moment lies outside the spheres of the atoms that count as magnetic, so these energies aren't couplings between those atoms' spins. The list leaves out the starts that lost their opposed spins, or that were compared only on other k-points, and some higher states. In the list, the state at 0 is a metal."]}}